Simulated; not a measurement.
{"series": "Permittivity and gap: perovskite SrZrO₃ with 1 M for Zr and 2 La for Sr in 8 formula units, in the lowest arrangement found, stress-free", "what_changes": "M", "about": "These values are gathered from the members' own records, and the series may have further members that aren't given here. A pair of members is compared in the methods that have both. The methods disagree on it if two put it in opposite orders, each by more than any stated margin, and it's otherwise too close to tell if one is within that margin. Signs are counted likewise. A percentage is null where the mean size is within the margin. Agreement between methods doesn't show that they're right.", "quantities": [{"quantity": "1000 over the mean static permittivity", "methods_and_checks": ["DFT in VASP at 0 K, in small ordered cells, from structures that the learned potential PET-MAD proposed. Each functional has its own relaxations. A ferroelectric cell's permittivity is that of one frozen domain. So a dopant or strain that makes it more polar can lower it here, and yet raise it at room temperature, by bringing the Curie point nearer. No such permittivity has a check against measurements. Of the checks against measurements that bear on such cells, r²SCAN+rVV10 passed 2 and missed 1, as the members' records say. It missed the check of changes with doping and alloying. A doped cell is one arrangement in one shape of cell, either of which can decide the sign of a change."], "members": [{"member": "Mg", "note": "As the cell repeats, its added La and Mg atoms form endless rows of sites under 4 Å apart. By formal charges, its ions' shifts give a polarisation in µC/cm² of 3.9 in r²SCAN+rVV10, 4.5 in PBEsol and 4.2 in the LDA. Its own record lists a doubt.", "r²SCAN+rVV10": 31.8, "PBEsol": 29.7, "LDA": 32.8}, {"member": "Zn", "note": "As the cell repeats, its added La and Zn atoms form endless rows of sites under 4 Å apart. By formal charges, its ions' shifts give a polarisation in µC/cm² of 4.3 in r²SCAN+rVV10, 4.8 in PBEsol and 4.6 in the LDA. Its own record lists a doubt.", "r²SCAN+rVV10": 30.9, "PBEsol": 28.8, "LDA": 31.7}], "agreement": {"margin": 0.4, "all methods": {"on_each_member's_sign": {"agree": 2, "disagree": 0}, "on_each_pair's_order": {"agree": 1, "disagree": 0}}, "PBEsol against r²SCAN+rVV10": {"on_each_member's_sign": {"agree": 2, "disagree": 0}, "on_each_pair's_order": {"agree": 1, "disagree": 0}, "mean_difference": -2.1, "mean_absolute_difference_as_percent_of_the_mean_size": 6.7, "mean_absolute_difference_in_changes_between_members_as_percent_of_their_mean_size": 0.0}, "LDA against r²SCAN+rVV10": {"on_each_member's_sign": {"agree": 2, "disagree": 0}, "on_each_pair's_order": {"agree": 1, "disagree": 0}, "mean_difference": 0.9, "mean_absolute_difference_as_percent_of_the_mean_size": 2.9, "mean_absolute_difference_in_changes_between_members_as_percent_of_their_mean_size": 22.2}}}, {"quantity": "the permittivity between fields of ±1 MV/cm along the most polarisable axis", "methods_and_checks": ["DFT in VASP at 0 K, in small ordered cells, from structures that the learned potential PET-MAD proposed. Each functional has its own relaxations. For such cells it has no check against measurements. A doped cell is one arrangement in one shape of cell, either of which can decide the sign of a change."], "members": [{"member": "Mg", "note": "As the cell repeats, its added La and Mg atoms form endless rows of sites under 4 Å apart. Its own record lists a doubt.", "r²SCAN+rVV10": 32.0, "PBEsol": 34.9, "LDA": 31.8}, {"member": "Zn", "note": "As the cell repeats, its added La and Zn atoms form endless rows of sites under 4 Å apart. Its own record lists a doubt.", "r²SCAN+rVV10": 32.7, "PBEsol": 35.7, "LDA": 32.8}], "agreement": {"margin": 1.0, "all methods": {"on_each_member's_sign": {"agree": 2, "disagree": 0}, "on_each_pair's_order": {"agree": 0, "disagree": 0, "too_close_to_tell": 1}}, "PBEsol against r²SCAN+rVV10": {"on_each_member's_sign": {"agree": 2, "disagree": 0}, "on_each_pair's_order": {"agree": 0, "disagree": 0, "too_close_to_tell": 1}, "mean_difference": 2.95, "mean_absolute_difference_as_percent_of_the_mean_size": 9.1, "mean_absolute_difference_in_changes_between_members_as_percent_of_their_mean_size": null}, "LDA against r²SCAN+rVV10": {"on_each_member's_sign": {"agree": 2, "disagree": 0}, "on_each_pair's_order": {"agree": 0, "disagree": 0, "too_close_to_tell": 1}, "mean_difference": -0.05, "mean_absolute_difference_as_percent_of_the_mean_size": 0.5, "mean_absolute_difference_in_changes_between_members_as_percent_of_their_mean_size": null}}}, {"quantity": "the gap, in eV", "methods_and_checks": ["DFT in VASP at 0 K, in small ordered cells, from structures that the learned potential PET-MAD proposed. Each functional has its own relaxations, but for the hybrids and any G₀W₀, which are on the r²SCAN+rVV10 structures. Of the checks against measurements that bear on such cells, HSE06 passed 1 and missed none, as the members' records say. A doped cell is one arrangement in one shape of cell, either of which can decide the sign of a change."], "members": [{"member": "Mg", "note": "As the cell repeats, its added La and Mg atoms form endless rows of sites under 4 Å apart. Its own record lists a doubt.", "r²SCAN+rVV10": 4.19, "PBEsol": 3.65, "LDA": 3.65, "HSE06": 5.29, "dielectric-dependent hybrid": 5.71}, {"member": "Zn", "note": "As the cell repeats, its added La and Zn atoms form endless rows of sites under 4 Å apart. Its own record lists a doubt.", "r²SCAN+rVV10": 3.45, "PBEsol": 2.97, "LDA": 2.89, "HSE06": 4.68, "dielectric-dependent hybrid": 5.04}], "agreement": {"margin": 0.02, "all methods": {"on_each_member's_sign": {"agree": 2, "disagree": 0}, "on_each_pair's_order": {"agree": 1, "disagree": 0}}, "PBEsol against r²SCAN+rVV10": {"on_each_member's_sign": {"agree": 2, "disagree": 0}, "on_each_pair's_order": {"agree": 1, "disagree": 0}, "mean_difference": -0.51, "mean_absolute_difference_as_percent_of_the_mean_size": 13.4, "mean_absolute_difference_in_changes_between_members_as_percent_of_their_mean_size": 8.1}, "LDA against r²SCAN+rVV10": {"on_each_member's_sign": {"agree": 2, "disagree": 0}, "on_each_pair's_order": {"agree": 1, "disagree": 0}, "mean_difference": -0.55, "mean_absolute_difference_as_percent_of_the_mean_size": 14.4, "mean_absolute_difference_in_changes_between_members_as_percent_of_their_mean_size": 2.7}, "HSE06 against r²SCAN+rVV10": {"on_each_member's_sign": {"agree": 2, "disagree": 0}, "on_each_pair's_order": {"agree": 1, "disagree": 0}, "mean_difference": 1.16, "mean_absolute_difference_as_percent_of_the_mean_size": 30.5, "mean_absolute_difference_in_changes_between_members_as_percent_of_their_mean_size": 17.6}, "dielectric-dependent hybrid against r²SCAN+rVV10": {"on_each_member's_sign": {"agree": 2, "disagree": 0}, "on_each_pair's_order": {"agree": 1, "disagree": 0}, "mean_difference": 1.55, "mean_absolute_difference_as_percent_of_the_mean_size": 40.7, "mean_absolute_difference_in_changes_between_members_as_percent_of_their_mean_size": 9.5}}}]}